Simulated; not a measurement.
{"formula": "AuIn2Te", "space_group": "R-3m", "property": "plasma frequency and Fermi velocity", "method": {"name": "r²SCAN+rVV10", "program": "The DFT code and BoltzTraP2 26.3.1", "known_error": "In our tests on 28 metals, its plasma frequencies missed the measured ones by 13% in the median and were mostly too high, most of all in the magnets Fe and FeSn, at 1.7 and 2.6 times the measured."}, "notes": ["BoltzTraP2 interpolated the bands from 1398 irreducible k-points. The sums over the Fermi surface are at 300 K, without spin–orbit coupling. The plasma frequency is Drude's, unscreened. All electrons are taken to have one mean free path λ, which isn't calculated. Correlations that make electrons heavier are left out."], "values": {"plasma_frequency_eV": 6.07, "rms_fermi_velocity_1e5_m_per_s": 9.68, "resistivity_times_mean_free_path_1e-16_ohm_m2": 13.8, "lowest_plasma_frequency_eV": 5.79, "highest_plasma_frequency_eV": 6.2, "resistivity_times_mean_free_path_along_best_axis_1e-16_ohm_m2": 13.4, "resistivity_times_mean_free_path_along_worst_axis_1e-16_ohm_m2": 14.6}, "structure": {"cell": {"a": 4.16, "c": 20.606}, "sites": [["Au", "3a", 0, 0, 0], ["In", "6c", 0, 0, 0.2608], ["Te", "3b", 0, 0, 0.5]], "relaxed_in": "r²SCAN+rVV10", "starting_structure": "a calculated one from the Alexandria database"}, "ground_state": {"method": "r²SCAN+rVV10", "program": "dft", "energy_above_hull_meV_per_atom": 76, "magnetic_order": "none"}, "notes_on_the_results": {"notes": ["The plasma frequency is 6.20 eV in the ab plane and 5.79 along c, with a root mean square of 6.07. On their own k-mesh, these sums have 0.39 states per eV and atom at the Fermi level.", "The resistivity times λ is 13.4 × 10⁻¹⁶ Ω m² in the ab plane and 14.6 along c, with a harmonic mean of 13.8.", "The remaining notes are on the crystal's structure and ground state.", "The crystal's relaxation began in space group C2/m with 4 atoms in the primitive cell, and ended within 0.03 Å of the higher symmetry of space group R-3m."]}, "run_times": {"this_property": ["r²SCAN+rVV10 single point with band energies (4 atoms, 480 k-points, bands at 204 k-points): 21 s on 4 vCPUs (AMD EPYC).", "r²SCAN+rVV10 single point with band energies, 4 runs (4 atoms, 480 k-points): from 8 s (bands at 320 k-points) to 10 s (bands at 1,398 k-points) on 16 vCPUs (AMD EPYC), summing to 36 s.", "BoltzTraP2, band interpolation and Boltzmann transport, 3 runs (4 atoms, 3 bands): from 9 s (554 irreducible k-points) to 15 s (1,398 irreducible k-points) on 4 vCPUs (AMD EPYC), summing to 34 s.", "Together these used 13 vCPU-minutes."]}}